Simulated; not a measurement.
{"formula": "Zr3VF15", "space_group": "R-3c", "property": "relaxed structure and formation energy", "method": {"name": "r²SCAN+U (U = 1 eV on V)", "program": "dft", "known_error": "On oxides and halides with a U in our tests, it missed measured formation enthalpies by 0.03 eV per atom and volumes by 1% on average. Its competing phases and elements may have used any of our builds. Put on one zero, their energies agreed within 0.13 meV per atom in nine of ten, but about one magnetic run in fifty ended in another state."}, "notes": ["A learned potential took the relaxation's first steps, and DFT finished it. No distortion of lower symmetry was looked for, except any that an order of spins or orbitals brings, so the crystal may be unstable against one.", "The hull is built from a list of measured and predicted phases of these elements, in the same method. Most of those were relaxed by a learned potential and then loosely by DFT, which in a few left the potential's cell as it was.", "The energies of the metals with a U, and of O₂, F₂ and Cl₂, each have a shift that is fitted to measured formation enthalpies.", "In our tests on fluorides of Cr and Co, the method favoured the metal's higher valence by about 0.2 eV per metal atom, which bears on the energy above the hull.", "A label such as F1 counts that element's sites, in the structure's order.", "The formation energy is relative to ω-Zr (not its usual form), V's fitted energy and F₂'s fitted energy.", "Our list of phases has no other structure of this formula, so none was compared.", "In our tests on five chlorides and bromides, the gap in r²SCAN with a U was up to 1.5 eV too narrow. We have tested no fluoride, whose gap may be several eV too narrow.", "r²SCAN+U can choose the wrong magnetic order, or give one to a crystal that really has none."], "caution": "Some of these results are doubtful; see the notes after them.", "structure": {"cell": {"a": 11.954, "c": 11.057}, "sites": [["Zr", "18e", 0.4318, 0, 0.25], ["V", "6a", 0, 0, 0.25], ["F", "18e", 0.7074, 0, 0.25], ["F", "36f", 0.0583, 0.4812, 0.6227], ["F", "36f", 0.0736, 0.1556, 0.1488]], "relaxed_in": "r²SCAN+U (U = 1 eV on V)", "before_relaxation": {"source": "a guess, made by putting other elements into another crystal's structure, and relaxing or resizing it with learned potentials", "space_group": "R-3c", "cell": {"a": 11.981, "c": 11}, "sites": [["Zr", "18e", 0.4318, 0, 0.25], ["V", "6a", 0, 0, 0.25], ["F", "18e", 0.707, 0, 0.25], ["F", "36f", 0.0557, 0.4796, 0.6214], ["F", "36f", 0.0744, 0.155, 0.1469]]}}, "values": {"formation_energy_eV_per_atom": -3.877, "energy_above_hull_meV_per_atom": 2, "band_gap_eV": 1.93, "gap_is_direct": true, "least_direct_gap_eV": 1.93, "density_g_per_cm3": 4.44, "volume_Å3_per_atom": 12.0, "magnetic_order": "ferromagnetic", "kind_of_order_is_decided_in_this_method": false, "net_moment_μB_per_formula_unit": 2.0, "dimensions_of_bonding": 3, "is_polar": false, "nearest_neighbours_Å": {"V–F": 1.96, "Zr–F": 2.07}, "neighbours": {"Zr": "8 F at 2.07 to 2.16 Å [ZrF₈ triangular dodecahedron]", "V": "6 F at 1.96 Å [VF₆ octahedron]", "F1": "2 Zr at 2.11 Å (174° apart)", "F2": "2 Zr at 2.07 and 2.10 Å (147° apart)", "F3": "1 V at 1.96 Å and 1 Zr at 2.16 Å (V–F–Zr 152°)"}, "shortest_distances_of_other_pairs_Å": {"Zr–Zr": 4.0, "Zr–V": 4.0}, "lowest_mixture_of_other_formulas": [{"formula": "ZrF4", "space_group": "P2_1/c", "share_of_atoms": 0.789, "formation_energy_eV_per_atom": -4.062, "structure_is_from": "the Materials Project"}, {"formula": "VF3", "space_group": "R-3c", "share_of_atoms": 0.21, "formation_energy_eV_per_atom": -3.192}], "energy_above_that_mixture_meV_per_atom": 2}, "notes_on_the_results": {"notes": ["The lowest orders that were compared lie within 1 meV per magnetic atom of each other, so in this method the crystal would order only below about 10 K, if at all, unless other pairs of spins couple more strongly.", "Through its 8 F, Zr shares corners with 6 Zr and 2 V. Through its 6 F, V shares corners with 6 Zr.", "The relaxed crystal is itself among the listed phases, one built by analogy with a form of InZr₃F₁₅.", "The magnetic order is undecided, since the lowest states are too close to rank with confidence.", "Occupations of the d shells' natural orbitals, out of 1 for each spin, with U = 1 eV on V: V, majority 0.99 × 2, 0.19 × 2, 0.11 and minority 0.17 × 2, 0.08, 0.07 × 2.", "The electrons with a U may settle in several states, and this is the lowest that a search found in this cell.", "The band gap is direct, at Γ. Both edges of the gap belong to the majority spin. The valence bands are as high at a point near k = (0, 0.21, 0.46), to within 0.01 eV. Here k is in the reciprocal axes of the conventional cell."]}, "run_times": {"relaxation_and_ground_state": ["The learned potential PET-OMat, first guess at the structure, which DFT may not use (38 atoms): 14 s on 4 vCPUs (AMD EPYC).", "r²SCAN+U single point, 8 runs (38 atoms): from 23 s (3×3×3 k-mesh, light settings) to 52 s (3×3×3 k-mesh, spin-polarised, light settings) on 4 vCPUs (Intel Xeon), summing to 5.2 min.", "r²SCAN+U single point, 6 runs (spin-polarised): from 9 s (38 atoms, 32 k-points, light settings) to 33 s (38 atoms, 100 k-points) on 16 vCPUs (AMD EPYC), summing to 2.1 min.", "r²SCAN+U search for the lowest filling of the orbitals, 2 runs (38 atoms, 2×2×2 k-mesh, spin-polarised, light settings): 31 s to 4.5 min each on 4 vCPUs (AMD EPYC).", "r²SCAN+U relaxation (38 atoms, 3×3×3 k-mesh, spin-polarised, 5 steps): 18 s on 16 vCPUs (AMD EPYC).", "r²SCAN+U single point with band energies, 2 runs (38 atoms, 100 k-points, spin-polarised): 27 s (bands at 20 k-points) and 28 s (bands at 25 k-points) on 16 vCPUs (AMD EPYC).", "Together these used 94 vCPU-minutes."]}}